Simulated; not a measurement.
{"formula": "Li2MoO3(TeO3)", "space_group": "P2_1/c", "property": "an insulator's gap by self-consistent GW, the same whatever the starting functional", "method": {"name": "QSGW, starting from the crystal as relaxed in r²SCAN", "program": "VASP 6.6.1; our DFT code", "as_run": ["QSGW, by VASP on top of our DFT code's G₀W₀, on the structure that r²SCAN relaxed in our DFT code, without spin–orbit coupling or phonons. Starting from HSE06, the levels and orbitals are iterated in both G and the screening."], "by_quantity": ["band gap, least direct gap: QSGW"], "in_general": "Quasiparticle self-consistent GW iterates the levels and orbitals until they reproduce themselves, so it doesn't depend on the starting functional. Its screening lacks the attraction between electrons and holes and is too weak, so its gaps were 0.55 eV wider than measured ones on average over 154 crystals (Großmann and colleagues, 2025). Spin–orbit coupling and phonons, which both narrow gaps, are left out. Our DFT code calculates the first step and VASP the further cycles. Our own scripts extrapolate the first step in plane waves and k-points, add the cycles' change, corrected for their coarse mesh, and interpolate onto denser bands."}, "notes": ["QSGW, by VASP on top of our DFT code's G₀W₀, on the structure that r²SCAN relaxed in our DFT code, without spin–orbit coupling or phonons. Starting from HSE06, the levels and orbitals are iterated in both G and the screening."], "values": {"band_gap_by_QSGW_in_eV": 6.03, "least_direct_gap_by_QSGW_in_eV": 6.12}, "structure": {"cell": {"a": 5.378, "b": 13.071, "c": 8.437, "beta": 124.49}, "sites": [["Li", "4e", 0.0335, 0.0685, 0.2348], ["Li", "4e", 0.2606, 0.1458, 0.0169], ["Mo", "4e", 0.4736, 0.0892, 0.7545], ["Te", "4e", 0.1845, 0.7081, 0.9351], ["O", "4e", 0.1661, 0.055, 0.7675], ["O", "4e", 0.1943, 0.691, 0.71], ["O", "4e", 0.2179, 0.2495, 0.6908], ["O", "4e", 0.3025, 0.0209, 0.1627], ["O", "4e", 0.3107, 0.091, 0.5078], ["O", "4e", 0.3329, 0.6553, 0.4652]], "relaxed_in": "r²SCAN", "starting_structure": "a measured one from the Crystallography Open Database"}, "notes_on_the_results": {"notes": ["Band gap by QSGW: 6.03 eV, indirect, from Γ to the zone-boundary point k = (0, 0, 0.5). The least direct gap is 6.12 eV, at Γ. Here k is in the reciprocal axes of the conventional cell.", "Between the two edge states HSE06 gives a gap of 4.26 eV, one step of GW from it gives 5.52 and QSGW gives 6.03.", "Spin–orbit coupling narrows r²SCAN's gap by 0.02 eV, which isn't included."], "on_the_method": {"caveats": ["The numerical error is about ±0.23 eV, its largest part from the last cycles' scatter."], "uncertainty_of_the_calculation": {"band gap": "0.23 eV"}}}, "run_times": {"this_calculation": ["Our DFT code, G₀W₀@HSE06 quasiparticle energies with their ground state (40 atoms, 8 k-points, 1,254 bands, 100 eV screening cutoff): 4.3 min on 16 vCPUs (Intel Xeon).", "Our DFT code, G₀W₀@HSE06 quasiparticle energies with their ground state (40 atoms, 12 k-points, 1,254 bands, 100 eV screening cutoff): 3.8 min on 60 vCPUs (Intel Xeon).", "Our DFT code, G₀W₀@r²SCAN quasiparticle energies with their ground state, 2 runs (40 atoms, 2 k-points): 46 s (1,254 bands, 100 eV screening cutoff) and 99 s (1,338 bands, 105 eV screening cutoff) on 4 vCPUs (Intel Xeon).", "Our DFT code, G₀W₀@r²SCAN quasiparticle energies with their ground state (40 atoms, 2 k-points, 2,497 bands, 165 eV screening cutoff): 2.7 min on 16 vCPUs (Intel Xeon).", "Our DFT code, G₀W₀@r²SCAN quasiparticle energies with their ground state (40 atoms, 2 k-points, 4,798 bands, 260 eV screening cutoff): 1.7 min on 60 vCPUs (Intel Xeon).", "Our DFT code, r²SCAN single point with band energies (40 atoms, 20 k-points, bands at 6 k-points): 16 s on 16 vCPUs (Intel Xeon).", "Our DFT code, r²SCAN single point with band energies, 2 runs (40 atoms, 20 k-points, bands at 1 k-point): 24 to 26 s each on 4 vCPUs (Intel Xeon).", "Our DFT code, r²SCAN+SOC single point with band energies (40 atoms, 20 k-points, with a search for the band edges over many further k-points): 30 s on 16 vCPUs (AMD EPYC)."]}}